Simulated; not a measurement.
{"formula": "Fr4CoO4", "space_group": "C2/m", "property": "band gap", "method": {"name": "HSE06, without phonons or spin–orbit coupling, but for the values that name the coupling", "program": "dft", "known_error": "In our tests on 44 magnetic insulators of 3d metals, HSE06 missed the measured gap, mostly an edge of absorption, by 0.7 eV on average, and was usually too wide."}, "notes": ["Whether the gap is direct is judged in the zone of the magnetic cell, which is twice as large as the crystal's primitive cell and folds its bands.", "That is with the moments along c, and is only an estimate, since a magnet's band edges may be other states in the two methods.", "The remaining notes are on the crystal's structure and ground state.", "Nearly all the compounds of Fr from which the hull is built are copies of like elements' compounds, so a missing competing phase is likelier than usual.", "r²SCAN+U+rVV10 can choose the wrong magnetic order, or give one to a crystal that really has none."], "structure": {"cell": {"a": 10.523, "b": 6.659, "c": 6.693, "beta": 110.34}, "sites": [["Fr", "4i", 0.1907, 0, 0.5874], ["Fr", "4i", 0.3911, 0, 0.1697], ["Co", "2a", 0, 0, 0], ["O", "8j", 0.1057, 0.1915, 0.1675]], "relaxed_in": "r²SCAN+U+rVV10 (U = 2.3 eV on Co)", "starting_structure": "a guess, made by putting other elements into another crystal's structure, with its cell estimated from like compounds, by learned potentials and a fit to DFT's volumes"}, "values": {"band_gap_eV": 2.46, "gap_type": "indirect", "least_direct_gap_eV": 2.52, "band_gap_with_spin_orbit_eV": 2.46, "sizes_of_the_largest_moments_within_atomic_spheres_μB": {"Co": 2.22, "O": 0.14}}, "ground_state": {"method": "r²SCAN+U+rVV10", "program": "dft", "energy_above_hull_meV_per_atom": 74, "band_gap_eV": 1.25, "band_gap_with_spin_orbit_eV": 1.25, "magnetic_order": "antiferromagnetic"}, "notes_on_the_results": {"notes": ["Spin–orbit coupling doesn't change the gap in r²SCAN+U+rVV10 on this structure, and so is taken not to change HSE06's."]}, "run_times": {"this_property": ["HSE06 single point with band energies (18 atoms, 12 k-points, bands at 4 k-points, spin-polarised): 39 s on 32 vCPUs (Intel Xeon)."]}}